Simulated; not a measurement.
{"formula": "PdGa3", "space_group": "Cmcm", "property": "Bader charges", "method": {"name": "r²SCAN, with Bader's analysis of the density", "program": "our DFT code", "known_error": "In our tests on over 100 crystals, our DFT code's and VASP's mean charges of an element differed by 0.01 e in the median, and by about 0.3 e at most, in perchlorates, where our DFT code's match a calculation with all the electrons."}, "notes": ["Sites are numbered by element in the order of the structure's list, and are given only where an element's atoms differ by 0.05 e or more.", "A Bader charge is not an oxidation state: in a salt it's usually smaller, and in an alloy it also counts how the atoms share the space.", "Our own script averages the atoms' charges, and gives any maximum of the density on a bond between two like atoms of a non-metal or metalloid to those atoms.", "Electrons between the atoms, as in an electride, count as an atom's unless the density has a maximum there."], "values": {"mean_charges_e": {"Pd": -0.9, "Ga": 0.3}, "charges_of_unlike_sites_e": {"Ga1": 0.43, "Ga2": 0.23}, "mean_basin_volumes_Å3": {"Pd": 19.1, "Ga": 15.8}}, "structure": {"cell": {"a": 3.763, "b": 8.742, "c": 8.091}, "sites": [["Pd", "4c", 0, 0.2062, 0.25], ["Ga", "4c", 0, 0.9184, 0.25], ["Ga", "8f", 0, 0.3604, 0.537]], "relaxed_in": "r²SCAN", "starting_structure": "a calculated one from the Alexandria database"}, "ground_state": {"method": "r²SCAN", "program": "our DFT code", "energy_above_hull_meV_per_atom": 31, "magnetic_order": "none"}, "run_times": {"this_property": ["Our DFT code, r²SCAN single point with Bader charges (8 atoms, 640 k-points): 36 s on 4 vCPUs (AMD EPYC)."]}}